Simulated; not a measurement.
{"formula": "Pd6Cu5Bi", "space_group": "Cmmm", "property": "electric field gradients and quadrupole couplings", "method": {"name": "r²SCAN", "program": "our DFT code", "known_error": "In our tests on 74 crystals, 83 quadrupole couplings of various elements lay typically 10% from the measured ones, and within 25% four times in five, though small ones can be far off."}, "notes": ["The gradients are for atoms at rest. Vzz is the tensor's principal value of largest size. A coupling is the size of eQVzz/h, for the isotope's tabulated quadrupole moment Q (Stone, IAEA, INDC(NDS)-0833, 2021, and for Bi arXiv:2503.19488). A site's number counts its element's sites in the structure's order. The gradients are calculated with harder PAW data than usual, which can change the gradients at elements other than Bi by about a tenth.", "Spin–orbit coupling is left out, which can move the gradients at and beside Bi. In our tests it moved some heavy elements' by next to nothing, and Bi's in Bi₂Se₃ by over half."], "caution": "Some of these results are doubtful; see the notes after them.", "values": {"sites": {"Pd1": {"Vzz_1e21_V_per_m2": -4.94, "asymmetry": 0.82, "isotope": "105Pd", "quadrupole_coupling_size_MHz": 78.9, "highest_NQR_line_MHz": 21.5}, "Pd2": {"Vzz_1e21_V_per_m2": 4.89, "asymmetry": 0.38, "isotope": "105Pd", "quadrupole_coupling_size_MHz": 78.0, "highest_NQR_line_MHz": 22.8}, "Cu1": {"Vzz_1e21_V_per_m2": 1.11, "asymmetry": 0.6, "isotope": "63Cu", "quadrupole_coupling_size_MHz": 5.91, "highest_NQR_line_MHz": 3.13}, "Cu2": {"Vzz_1e21_V_per_m2": 0.61, "asymmetry": 0.68, "isotope": "63Cu", "quadrupole_coupling_size_MHz": 3.23, "highest_NQR_line_MHz": 1.73}, "Cu3": {"Vzz_1e21_V_per_m2": -1.81, "asymmetry": 0.57, "isotope": "63Cu", "quadrupole_coupling_size_MHz": 9.65, "highest_NQR_line_MHz": 5.08}, "Bi": {"Vzz_1e21_V_per_m2": -20.3, "asymmetry": 0.05, "Vzz_axis": "along c", "isotope": "209Bi", "quadrupole_coupling_size_MHz": 207, "highest_NQR_line_MHz": 34.5}}}, "structure": {"cell": {"a": 4.067, "b": 12.207, "c": 6.914}, "sites": [["Pd", "4k", 0, 0, 0.2311], ["Pd", "8n", 0, 0.3307, 0.2375], ["Cu", "2b", 0.5, 0, 0], ["Cu", "4i", 0, 0.1678, 0], ["Cu", "4j", 0, 0.1791, 0.5], ["Bi", "2c", 0.5, 0, 0.5]], "relaxed_in": "r²SCAN", "starting_structure": "a calculated one from the Alexandria database"}, "ground_state": {"method": "r²SCAN", "program": "our DFT code", "energy_above_hull_meV_per_atom": 12, "magnetic_order": "none"}, "notes_on_the_results": {"notes": ["By Löwdin's projections, Bi's p orbital along the axis of Vzz holds 1.11 electrons, and the two across it 1.06 each on average. These counts move charge from anions to cations, so they compare only between sites with like neighbours, and to about 0.03 electron. In our tests an imbalance of under 0.2 electron followed the gradient poorly.", "The gradient at Pd1 and Pd2 is what is left of large parts that cancel. In our repeats of gradients over 0.3 × 10²¹ V/m² that passed our other checks, our DFT code's and VASP's sizes differed by over a quarter at 3 of 36 sites of Pd and 12 of 55 of Pt.", "At Pd1, Pd2, Cu1, Cu2 and Cu3, a coarser mesh of k-points may change the gradient by up to a quarter, or by 0.04 × 10²¹ V/m² where it is small.", "Where the asymmetry is near 1, Vzz's sign and axis say little."]}, "run_times": {"this_property": ["Our DFT code, r²SCAN single point with electric field gradients (12 atoms, 1,120 k-points, 800 eV cutoff): 60 s on 16 vCPUs (AMD EPYC).", "Our DFT code, r²SCAN single point with electric field gradients (12 atoms, 480 k-points, 800 eV cutoff): 2.0 min on 4 vCPUs (AMD EPYC).", "Our DFT code, r²SCAN single point (12 atoms, 480 k-points): 1.7 min on 4 vCPUs (Intel Xeon).", "Together these used 31 vCPU-minutes."]}}